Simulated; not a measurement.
{"title": "H₂O replacing OCH₃ on (*N)₂(*NH)Si(OCH₃), on β-Si₃N₄(0001) with 6.0 NH₂ and 6.0 NH per nm²", "sort": "exchange of an end group", "process": "chemical etching, by neutral molecules or atoms in a vacuum, with no ions, light or solvent", "equation": "(*N)₂(*NH)Si(OCH₃) + H₂O(g) → (*N)₂(*NH)Si(OH) + CH₃OH(g)", "notation": "A star marks an atom that is bound to the rest of the solid, a dot a dangling bond, and (g) one molecule or atom in the gas.", "surface": "β-Si₃N₄(0001) with 6.0 NH₂ and 6.0 NH per nm². On the reacting Si atom, OCH₃ took the place of NH₂.", "molecules": ["H₂O, water"], "series": [{"series": "A molecule breaks one of a surface atom's bonds (the proton's relay: none; the surface: β-Si₃N₄(0001) with 6.0 NH₂ and 6.0 NH per nm²; the site: 1; the bond: to OCH₃; the atom's end groups: (OCH₃); the atom's bonds to the solid: 3)", "what_changes": "the etchant", "here": "H₂O"}, {"series": "A molecule breaks one of a surface atom's bonds (the etchant: H₂O; the proton's relay: none; the surface: β-Si₃N₄(0001) with 6.0 NH₂ and 6.0 NH per nm²; the site: 1; the atom's bonds to the solid: 3; the kind of bond: an end group's)", "what_changes": "the atom's end groups", "here": "(OCH₃), bond to OCH₃"}, {"series": "A molecule breaks one of a surface atom's bonds (the etchant: H₂O; the proton's relay: none; the atom's end groups: (OCH₃); the atom's bonds to the solid: 3; the kind of bond: an end group's)", "what_changes": "the surface and its site", "here": "β-Si₃N₄(0001) with 6.0 NH₂ and 6.0 NH per nm²; site 1; (*N)₂(*NH)Si(OCH₃); bond to OCH₃"}], "method": {"slab": "The slab was cut from the bulk crystal, with five atomic planes. Its lowest layers are held at the bulk's places, and their cut bonds are capped with H. Its top was annealed with the learned potential PET-MAD-S 1.6, and r²SCAN+rVV10 then chose among several forms. For this record DFT relaxed all but the 60 held atoms of the slab's 161 (Si₄₅CH₄₆N₆₈O), in a periodic cell of 13.16 by 13.16 Å at 120° (1.50 nm²) that is 25 Å high. The cell's sides and the held atoms' places were set beforehand, with our DFT code, another plane-wave PAW code.", "dft": "Plane-wave PAW DFT in VASP 6.6.1, with a cutoff of 500 eV, the Γ point alone, Gaussian smearing of 0.01 eV and a dipole correction. Each gas is one molecule in a box, at the same cutoff. The PAW datasets are VASP's C_GW_new, H_GW, N_GW_new, O_GW_new and Si, whose projectors are applied in real space on slabs. Structures were converged on r²SCAN+rVV10's own forces, to 0.03 eV/Å unless a doubt says otherwise, by our optimiser, in which a learned potential only chooses the next point. Each energy is then a single point from a fresh start, with its total moment held at a whole number. Where a closed shell on a slab had orbitals that polarise easily, or a narrow gap, a start with opposed moments was tried too, and a triplet if that won, if the gap was narrow or, in r²SCAN+rVV10, if one atom had filled and empty levels close together. A molecule with a small gap was tried at other total moments. Other methods began from r²SCAN+rVV10's moments, and on a slab kept an open shell's total. The lowest state is given, and that search can miss a lower one. The values in HSE06-D3(BJ), rev-vdW-DF2 and RPBE are such single points on r²SCAN+rVV10's structures, and not those methods' own minima or saddles. RPBE has no dispersion term, so can put a state that dispersion binds, as it does a large adsorbed molecule, far too high. Short launches in RPBE start each run, seed its spins, and print the charges of r²SCAN+rVV10's orbitals, which they then hold still. Their energies and forces, of which VASP can warn, aren't used. HSE06's exact exchange is on VASP's coarser grid (PRECFOCK = Fast), which by an estimate puts about 1% of such cases off by 0.02 to 0.05 eV, or over 10% of a small value.", "search": "Paths were searched with the potential PET-MAD (PET-MAD-S 1.6, learned from r²SCAN without spin), with D3(BJ) added. From 1 choice of reacting atoms it relaxed 179 poses with the bonds half made, tried to climb from 28 of them to saddles, and drove the bonds from 16 other starts, and found 34 paths, repeats included. 5 of the lowest paths were then tried in DFT. Each saddle has a negative curvature in DFT, and was followed down on both sides. A lower path, or another reaction altogether, may exist. Any barrier between the gas and the path's start wasn't searched for in DFT. Beside those counts, a second search from 40 new starts, with another learned potential, offered DFT two further paths. The lowest product was also sought by a second search, from new starts. ", "clusters": "A value “on a cluster” is the slab's in HSE06-D3(BJ), plus the named method's less HSE06-D3(BJ)'s on CH16N4O2Si3, which is cut from each structure around the reacting atoms, with H on its 9 cut bonds. A gas is its own cluster. Those runs are PySCF's, all-electron and scalar-relativistic (X2C), with density fitting and no counterpoise correction. The functionals are in x2c-TZVPPall with added diffuse functions, and the VV10 and rVV10 terms are evaluated on densities that were converged without them. CCSD(T) is on restricted Hartree–Fock orbitals in x2c-TZVPPall, with a frozen core, and without the empty natural orbitals that MP2 and HSE06 hardly fill. MP2 adds those orbitals and the step to x2c-QZVPPall with diffuse functions, without extrapolating. Whatever the cluster leaves out, such as most of a molecule's binding by dispersion, stays the hybrid's. As a test of the cut, the change from r²SCAN+rVV10 to HSE06-D3(BJ) in the barrier differs by 0.01 eV between cluster and slab, or 0% of that value. In six steps of deposition, ωB97M-V's values on a cluster lay a mean 0.07 eV (6%) from its values on the whole slab in our DFT code, mostly binding more, and 0.19 eV (25%) for one adsorption.", "zero_point_terms": "They are harmonic, from the vibrations of 15 atoms at and around the reacting bonds, with all the others held. DFT's are from central differences of 0.03 Å, which soften the turning of an X–H, so that a free H₂'s or HF's reads up to about 200i cm⁻¹. "}, "known_errors": ["Where 17 saddles from the same search were set against experiments, mostly for small molecules on silicon and metals, r²SCAN+rVV10's energy from the gas was off by 0.38 eV on average (70% of their mean size), and too low in 16. Against seven measured activation energies of eliminations from silanes, halodisilanes and germanes in the gas, r²SCAN+rVV10 with zero-point terms was off by 0.18 eV on average (8%), and missed our mark on the changes between like reactions (0.28 eV off, or about 100% of their mean size). On those molecules ωB97M-V (7%) and CCSD(T) (5%) met our marks. The highest step of one atom's removal didn't predict the measured activation energies of eight whole etches of Si and SiO₂, and missed our mark. Three of those, all by halogens or their atoms, had a stage for which no path to a stable product was found, and the other five were off by 0.8 eV on average (about 80%). These checks, and any counts of repeated searches, are from calculations in our DFT code, another code. The quickest 26 of 28 steps that were searched afresh in both codes had the same sort of outcome, though in one a search found only a part of the path. Their r²SCAN+rVV10 barriers and other energies differed by a mean 0.018 eV (under 2%), and by at most 0.05 eV but for two reaction energies (0.13 and 0.28 eV), whose searches probably found different products. The other 2 weren't compared.", "In a random 44 steps with a whole barrier, a harder search from another seed moved that by a mean 0.04 eV (3%), and lowered no highest saddle by over 0.05 eV, but in two it found only a barrier 0.3 or 0.5 eV (5 or 48%) higher. Of eight with a partial or stray path, it lowered one by 1.05 eV (75% of those barriers' mean). Of 11 with no barrier, it gave a saddle in one. ", "Energies are electronic ones, extrapolated to no smearing, with no zero-point, thermal or entropy terms and no spin–orbit coupling. They hold for this slab and coverage, and the slab's size wasn't varied for this case."], "doubts": ["The crystal's own narrow channels run straight through the slab, to its held back."], "reacting_bonds": {"mechanism_searched": "The reacting Si atom gains OH, and the O atom from which it parts gains H.", "site_and_mechanism": "directly", "bonds_to_form": ["Si85–O162", "O157–H163"], "bonds_to_break": ["O162–H163", "Si85–O157"]}, "outcome": "One saddle was found on the path. On the way other bonds change, and later change back (in the saddle, N103–H164 formed, and O162–H164 parted). A proton is held on the way by the surface's own N, so the surface helps this path as a base or a relay would. ", "values": [{"quantity": "barrier", "definition": "The energy of the saddle less that of the adsorbed complex. The path itself starts 0.19 eV above the latter, and no barrier between those two was calculated.", "eV": {"r²SCAN+rVV10": 2.15, "CCSD(T) on a cluster": 2.34, "HSE06-D3(BJ)": 2.22, "rev-vdW-DF2": 2.02, "RPBE": 2.35, "ωB97M-V on a cluster": 2.27}, "agreement": "The slab's 3 methods with dispersion span 0.20 eV, or 9% of r²SCAN+rVV10's value.", "zero_point_term_to_add_eV": {"r²SCAN+rVV10": -0.01}}, {"quantity": "saddle's energy from the gas", "definition": "The energy of the saddle less that of the reactants apart. It's negative where the saddle lies below the gas's level.", "eV": {"r²SCAN+rVV10": 1.61, "CCSD(T) on a cluster": 1.87, "HSE06-D3(BJ)": 1.75, "rev-vdW-DF2": 1.54, "RPBE": 2.22, "ωB97M-V on a cluster": 1.79}, "agreement": "The slab's 3 methods with dispersion agree on the sign, and span 0.21 eV, or 13% of r²SCAN+rVV10's value. RPBE, without dispersion, has the same sign as r²SCAN+rVV10.", "zero_point_term_to_add_eV": {"r²SCAN+rVV10": 0.08}}, {"quantity": "reverse barrier", "definition": "The energy of the saddle less that of the path's end.", "eV": {"r²SCAN+rVV10": 2.45, "CCSD(T) on a cluster": 2.59, "HSE06-D3(BJ)": 2.54, "rev-vdW-DF2": 2.33, "RPBE": 2.84, "ωB97M-V on a cluster": 2.51}, "agreement": "The slab's 3 methods with dispersion span 0.21 eV, or 9% of r²SCAN+rVV10's value.", "zero_point_term_to_add_eV": {"r²SCAN+rVV10": -0.03}}, {"quantity": "adsorption energy", "definition": "The energy of the adsorbed complex less that of the reactants apart. It's negative where the gas binds, before it reacts. Only places near the reacting sites were searched.", "eV": {"r²SCAN+rVV10": -0.53, "CCSD(T) on a cluster": -0.47, "HSE06-D3(BJ)": -0.48, "rev-vdW-DF2": -0.48, "RPBE": -0.13, "ωB97M-V on a cluster": -0.48}, "agreement": "The slab's 3 methods with dispersion agree on the sign, and span 0.05 eV, or 9% of r²SCAN+rVV10's value. RPBE, without dispersion, has the same sign as r²SCAN+rVV10.", "zero_point_term_to_add_eV": {"r²SCAN+rVV10": 0.09}}, {"quantity": "reaction energy", "definition": "The energy of the products apart less that of the reactants apart. It's negative where the step releases energy. The surface after was relaxed from this path's end, and may not be in its lowest form.", "eV": {"r²SCAN+rVV10": -0.21, "CCSD(T) on a cluster": -0.18, "HSE06-D3(BJ)": -0.21, "rev-vdW-DF2": -0.22, "RPBE": -0.49, "ωB97M-V on a cluster": -0.17}, "agreement": "The slab's 3 methods with dispersion agree on the sign, and span 0.01 eV, or 5% of r²SCAN+rVV10's value. RPBE, without dispersion, has the same sign as r²SCAN+rVV10.", "zero_point_term_to_add_eV": {"r²SCAN+rVV10": 0.06}}, {"quantity": "reaction energy before anything leaves", "definition": "The energy of the path's end less that of the reactants apart.", "eV": {"r²SCAN+rVV10": -0.83, "CCSD(T) on a cluster": -0.72, "HSE06-D3(BJ)": -0.8, "rev-vdW-DF2": -0.79, "RPBE": -0.62, "ωB97M-V on a cluster": -0.71}, "agreement": "The slab's 3 methods with dispersion agree on the sign, and span 0.04 eV, or 5% of r²SCAN+rVV10's value. RPBE, without dispersion, has the same sign as r²SCAN+rVV10.", "zero_point_term_to_add_eV": {"r²SCAN+rVV10": 0.11}}, {"quantity": "desorption energy of what leaves", "definition": "The energy of the products apart less that of the path's end. It includes the surface's relaxation afterwards, and no barrier to it was searched for.", "eV": {"r²SCAN+rVV10": 0.62, "CCSD(T) on a cluster": 0.55, "HSE06-D3(BJ)": 0.58, "rev-vdW-DF2": 0.57, "RPBE": 0.12, "ωB97M-V on a cluster": 0.55}, "agreement": "The slab's 3 methods with dispersion agree on the sign, and span 0.05 eV, or 8% of r²SCAN+rVV10's value. RPBE, without dispersion, has the same sign as r²SCAN+rVV10.", "zero_point_term_to_add_eV": {"r²SCAN+rVV10": -0.05}}], "rate_constants": {"about": "log₁₀ of rates in s⁻¹ over one saddle at one site, by harmonic transition-state theory. Each takes its method's energies, and r²SCAN+rVV10's quantum vibrations of the atoms that the zero-point terms cover, with those under 50 cm⁻¹ raised to that. The spread is that of the methods with dispersion. It isn't the whole error, since tunnelling, other paths, anharmonic motion and the other atoms' entropy are left out. None is given where a barrier is too low for the theory, or from a molecule that the method binds by under 3kT. They haven't been checked against measurements, and aren't rates of growth or etching.", "tables": [{"of": "From the gas over the saddle. It's for a free site and an ideal gas at 1 Torr, and holds while adsorbed molecules mostly desorb again. None is given where they would mostly fill the site.", "rates": [{"celsius": 25, "log10_per_second": {"r²SCAN+rVV10": -26.7, "CCSD(T) on a cluster": -31.0, "HSE06-D3(BJ)": -29.0, "rev-vdW-DF2": -25.4, "RPBE": -37.0, "ωB97M-V on a cluster": -29.8}, "spread_in_decades": 5.6}, {"celsius": 250, "log10_per_second": {"r²SCAN+rVV10": -14.7, "CCSD(T) on a cluster": -17.2, "HSE06-D3(BJ)": -16.0, "rev-vdW-DF2": -14.0, "RPBE": -20.6, "ωB97M-V on a cluster": -16.5}, "spread_in_decades": 3.2}, {"celsius": 600, "log10_per_second": {"r²SCAN+rVV10": -8.3, "CCSD(T) on a cluster": -9.7, "HSE06-D3(BJ)": -9.1, "rev-vdW-DF2": -7.8, "RPBE": -11.8, "ωB97M-V on a cluster": -9.3}, "spread_in_decades": 1.9}]}, {"of": "From the adsorbed complex over the saddle. The molecule can desorb instead, so this doesn't rank gases by how readily they react.", "rates": [{"celsius": 25, "log10_per_second": {"r²SCAN+rVV10": -24.2, "CCSD(T) on a cluster": -27.4, "HSE06-D3(BJ)": -25.5, "rev-vdW-DF2": -22.0, "RPBE": null, "ωB97M-V on a cluster": -26.3}, "spread_in_decades": 5.4}, {"celsius": 250, "log10_per_second": {"r²SCAN+rVV10": -8.9, "CCSD(T) on a cluster": -10.7, "HSE06-D3(BJ)": -9.6, "rev-vdW-DF2": -7.6, "RPBE": null, "ωB97M-V on a cluster": -10.1}, "spread_in_decades": 3.1}, {"celsius": 600, "log10_per_second": {"r²SCAN+rVV10": -0.8, "CCSD(T) on a cluster": -1.9, "HSE06-D3(BJ)": -1.2, "rev-vdW-DF2": -0.1, "RPBE": null, "ωB97M-V on a cluster": -1.5}, "spread_in_decades": 1.8}]}, {"of": "Backwards from the path's end over the saddle. The molecule can desorb instead, so this doesn't rank gases by how readily they react.", "rates": [{"celsius": 25, "log10_per_second": {"r²SCAN+rVV10": -29.4, "CCSD(T) on a cluster": -31.8, "HSE06-D3(BJ)": -31.1, "rev-vdW-DF2": -27.4, "RPBE": null, "ωB97M-V on a cluster": -30.4}, "spread_in_decades": 4.4}, {"celsius": 250, "log10_per_second": {"r²SCAN+rVV10": -11.9, "CCSD(T) on a cluster": -13.3, "HSE06-D3(BJ)": -12.9, "rev-vdW-DF2": -10.8, "RPBE": null, "ωB97M-V on a cluster": -12.5}, "spread_in_decades": 2.5}, {"celsius": 600, "log10_per_second": {"r²SCAN+rVV10": -2.6, "CCSD(T) on a cluster": -3.4, "HSE06-D3(BJ)": -3.2, "rev-vdW-DF2": -1.9, "RPBE": null, "ωB97M-V on a cluster": -2.9}, "spread_in_decades": 1.5}]}]}, "notes": ["Where two minima follow each other on the path, the saddle between them wasn't located. They can differ in conformation or in bonding.", "No saddle was located between the path's start and intermediate 1. But a chain of 26 DFT points joins them, in steps of at most 0.45 Å for an atom and 0.15 Å for a bond, and in r²SCAN+rVV10 its top lies at +1.09 eV, against +1.61 eV for the saddle.", "A separate search over sites and conformers found no product of this equation alone that lies more than 0.05 eV below this path's."], "states": {"about": "All of these are r²SCAN+rVV10's, unless a key names another method. An atom's number is its place in the cell, and a bonded neighbour is any atom within about 1.3 times the sum of the covalent radii, which at a saddle can be a mere contact. Energies count from the surface before the step, with any arriving gas far away. An imaginary wavenumber is from DFT's curvature along a direction that the optimiser's model gave, so its size is roughly a lower limit. Stiff vibrations are the harmonic ones above 1300 cm⁻¹, of the atoms around the reacting bonds alone. A slab's gap and edges are those of the whole thin slab at its k-points, surface states and underside included, so they aren't the material's own. Where a molecule has no bound empty level, its LUMO is a state of its box. The dipole is the whole cell's, and is positive where its positive end is on top. Bader's charges are from VASP's smooth valence density, in basins that critic2 found, and in tests lay up to 0.23 e from those of our DFT code (about 6% of Si's, and 10% of H's). ", "in_order": [{"state": "the surface before the step", "is": "a minimum", "lengths_Å": {"Si85–O157": 1.65}, "stiff_vibrations_per_cm": [1465, 1478, 1485, 2967, 3043, 3086, 3360, 3457], "bonded_neighbours_Å": {"Si85": "O157 1.65, N99 1.71, N94 1.72, N79 1.73", "O157": "C158 1.41, Si85 1.65"}, "bader_charges_e": {"Si85": 3.13, "O157": -1.41}, "gap_eV": {"r²SCAN+rVV10": 3.76, "HSE06-D3(BJ)": 4.23}, "band_edges_from_the_vacuum_eV": {"r²SCAN+rVV10": {"highest_filled": -4.3, "lowest_empty": -0.53}, "HSE06-D3(BJ)": {"highest_filled": -4.88, "lowest_empty": -0.65}}, "dipole_e_Å": 0.71, "angles_deg": {"Si85–O157–C158": 125}}, {"state": "the arriving gas", "is": "a molecule of H₂O", "lengths_Å": {"O162–H163": 0.96}, "stiff_vibrations_per_cm": [1629, 3778, 3882], "bonded_neighbours_Å": {"O162": "H163 0.96, H164 0.96", "H163": "O162 0.96"}, "bader_charges_e": {"O162": -1.25, "H163": 0.62}, "homo_lumo_gap_eV": {"r²SCAN+rVV10": 7.19, "HSE06-D3(BJ)": 7.95}}, {"state": "the adsorbed complex", "is": "a minimum off the path, the lowest that was found with the gas whole, which may lie at another site", "energy_eV": -0.53, "lengths_Å": {"O162–H163": 0.98, "H163–O157": 1.86, "O162–H143": 2.15}, "bonded_neighbours_Å": {"H143": "N139 1.02", "O157": "C158 1.42, Si85 1.67", "O162": "H164 0.96, H163 0.98", "H163": "O162 0.98"}, "bader_charges_e": {"H143": 0.47, "O157": -1.4, "O162": -1.29, "H163": 0.66, "sum over the atoms from the gas": -0.02}, "gap_eV": {"r²SCAN+rVV10": 3.76, "HSE06-D3(BJ)": 4.17}, "dipole_e_Å": 0.71}, {"state": "the path's start", "is": "a minimum", "energy_eV": -0.34, "lengths_Å": {"Si85–O162": 3.81, "O157–H163": 3.19, "O162–H163": 0.98, "Si85–O157": 1.67}}, {"state": "intermediate 1", "is": "a minimum", "energy_eV": 0.98, "lengths_Å": {"Si85–O162": 2.03, "O157–H163": 2.96, "O162–H163": 0.98, "Si85–O157": 1.69}}, {"state": "the saddle", "is": "a saddle", "energy_eV": 1.61, "lengths_Å": {"Si85–O162": 1.74, "O157–H163": 1.87, "O162–H163": 0.97, "Si85–O157": 2.2}, "angles_deg": {"H163–O162–Si85": 106, "O157–Si85–O162": 74, "O162–H163–O157": 112, "Si85–O157–H163": 65}, "bonded_neighbours_Å": {"Si85": "N99 1.74, N94 1.76, N79 1.80, O162 1.74, O157 2.20", "O157": "C158 1.40, Si85 2.20", "O162": "H163 0.97, Si85 1.74", "H163": "O162 0.97"}, "bader_charges_e": {"Si85": 3.1, "O157": -1.28, "O162": -1.44, "H163": 0.64}, "gap_eV": {"r²SCAN+rVV10": 3.85, "HSE06-D3(BJ)": 4.38}, "dipole_e_Å": 0.53, "other_bonds_since_the_reactants": "N103–H164 formed, and O162–H164 parted"}, {"state": "the path's end", "is": "a minimum", "energy_eV": -0.83, "lengths_Å": {"Si85–O162": 1.65, "O157–H163": 0.98, "O162–H163": 1.74, "Si85–O157": 3.86}, "bonded_neighbours_Å": {"Si85": "O162 1.65, N99 1.70, N94 1.71, N79 1.73", "O157": "H163 0.98, C158 1.42", "O162": "H164 0.99, Si85 1.65", "H163": "O157 0.98"}, "bader_charges_e": {"Si85": 3.13, "O157": -1.23, "O162": -1.51, "H163": 0.66}, "gap_eV": {"r²SCAN+rVV10": 3.94, "HSE06-D3(BJ)": 4.42}, "dipole_e_Å": 0.47}, {"state": "the surface after the step", "is": "a minimum", "lengths_Å": {"Si85–O162": 1.64}, "stiff_vibrations_per_cm": [3311, 3390, 3440], "bonded_neighbours_Å": {"Si85": "O162 1.64, N99 1.71, N94 1.72, N79 1.74", "O162": "H164 0.98, Si85 1.64"}, "bader_charges_e": {"Si85": 3.13, "O162": -1.5}, "gap_eV": {"r²SCAN+rVV10": 3.91, "HSE06-D3(BJ)": 4.35}, "band_edges_from_the_vacuum_eV": {"r²SCAN+rVV10": {"highest_filled": -4.49, "lowest_empty": -0.58}, "HSE06-D3(BJ)": {"highest_filled": -5.1, "lowest_empty": -0.76}}, "dipole_e_Å": 0.55}, {"state": "the leaving gas", "is": "a molecule of CH₄O", "lengths_Å": {"O157–H163": 0.96}, "stiff_vibrations_per_cm": [1369, 1465, 1486, 1500, 2981, 3035, 3111, 3801], "bonded_neighbours_Å": {"O157": "H163 0.96, C158 1.42", "H163": "O157 0.96"}, "bader_charges_e": {"O157": -1.16, "H163": 0.61}, "homo_lumo_gap_eV": {"r²SCAN+rVV10": 6.39, "HSE06-D3(BJ)": 7.06}}]}, "structures": {"about": "Positions in Å of the reacting groups and the atoms that hold them, with the vacuum along +z. The minima and saddles are r²SCAN+rVV10's. The slab is periodic in its plane, so two bonded atoms may be printed a cell apart.", "the path's start": "N79 1.98 1.40 11.55; Si85 1.56 2.24 12.99; N94 2.20 3.83 13.16; N99 -0.13 2.37 12.95; N103 2.11 -1.05 12.94; O157 2.12 1.41 14.33; C158 2.49 2.05 15.55; H159 3.54 2.37 15.52; H160 1.87 2.92 15.77; H161 2.36 1.32 16.35; O162 0.26 0.05 15.83; H163 0.25 -0.88 15.52; H164 0.84 0.45 15.16", "the saddle": "N79 1.92 1.35 11.64; Si85 1.47 2.12 13.20; N94 2.19 3.72 13.23; N99 -0.15 2.63 12.83; N103 2.16 -1.05 13.01; O157 3.06 1.73 14.67; C158 3.54 0.62 15.38; H159 4.31 0.06 14.82; H160 4.01 0.94 16.32; H161 2.77 -0.13 15.66; O162 0.82 0.94 14.29; H163 1.40 0.93 15.06; H164 1.60 -0.34 13.55", "the path's end": "N79 1.95 1.37 11.54; Si85 1.53 2.22 12.99; N94 2.19 3.78 13.19; N99 -0.16 2.43 12.93; N103 2.19 -1.05 12.97; O157 3.96 2.03 15.98; C158 4.31 0.87 16.71; H159 4.50 0.01 16.05; H160 5.24 1.09 17.25; H161 3.54 0.60 17.44; O162 1.95 1.31 14.31; H163 3.16 1.81 15.46; H164 1.88 0.35 14.07"}, "run_times": ["relaxations with the learned potential PET-MAD and D3(BJ) (161 atoms): 181 s on 8 vCPUs (AMD EPYC).", "search for the step's paths with the learned potential PET-MAD and D3(BJ) (164 atoms): 6,763 s on 16 vCPUs (Intel Xeon).", "starts for a second search with the learned potential PET-MAD and D3(BJ) (164 atoms): 879 s on 8 vCPUs (AMD EPYC).", "searches for saddles and their ends with a learned potential, and not DFT (164 atoms): 57 s on one shared H100.", "single points on a second search's paths with the learned potential PET-MAD and D3(BJ) (164 atoms): 373 s on 4 vCPUs (AMD EPYC).", "search for the lowest product with the learned potential PET-MAD and D3(BJ) (164 atoms): 554 s on 16 vCPUs (AMD EPYC).", "first guesses at the step's saddles with the learned potential PET-MAD and D3(BJ) (164 atoms): 519 s on 16 vCPUs (Intel Xeon).", "relaxations with a learned potential, and not DFT (158 atoms): 18 s on one shared H100.", "checks of the proposed structures with the learned potential PET-MAD and D3(BJ) (164 atoms): 70 s on 8 vCPUs (AMD EPYC).", "single points of a molecule or a capped cluster in HSE06-D3(BJ), ωB97M-V, r²SCAN+rVV10, in a triple-zeta basis, in PySCF, 7 runs (3 to 26 atoms): 12 to 234 s each on 8 vCPUs (AMD EPYC, Intel Xeon).", "CCSD(T) of a molecule or a capped cluster in a triple-zeta basis, with MP2 in a quadruple-zeta one, in PySCF, 5 runs (20 to 26 atoms): 367 to 2,214 s each on 16 vCPUs (AMD EPYC).", "CCSD(T) of a molecule or a capped cluster in a triple-zeta basis, with MP2 in a quadruple-zeta one, in PySCF, 2 runs (3 to 6 atoms): 6 to 13 s each on 8 vCPUs (AMD EPYC, Intel Xeon)."]}